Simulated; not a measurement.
{"formula": "CaPdAuBi", "space_group": "F-43m", "property": "Mössbauer parameters", "of": {"nucleus": "197Au"}, "method": {"name": "r²SCAN", "program": "dft", "known_error": "In our tests on ten salts, and no alloy, its splittings missed the measured ones by 0.4 mm/s on average, and by as much where they were small."}, "notes": ["The parameters are for atoms at rest. They are calculated with harder PAW data than usual. Velocities are for the γ ray of 77.3 keV.", "The line was fitted to shifts from −1.47 to +2.45 mm/s, so one outside that range may be further off.", "The values leave out spin–orbit coupling."], "structure": {"cell": {"a": 7.029}, "sites": [["Ca", "4a", 0, 0, 0], ["Pd", "4c", 0.25, 0.25, 0.25], ["Au", "4d", 0.75, 0.75, 0.75], ["Bi", "4b", 0.5, 0.5, 0.5]], "relaxed_in": "r²SCAN", "starting_structure": "a calculated one from the Open Quantum Materials Database"}, "values": {"sites": {"Au": {"isomer_shift_mm_per_s": null, "quadrupole_splitting_mm_per_s": 0}}}, "ground_state": {"method": "r²SCAN", "program": "dft", "energy_above_hull_meV_per_atom": 132, "magnetic_order": "none"}, "notes_on_the_results": {"notes": ["At Au the isomer shift comes out as +3.96 mm/s.", "By Löwdin's projections, Au's d orbitals hold 9.71 electrons. These counts move charge from anions to cations, so they compare only between sites with like neighbours, and to about 0.03 electron.", "The isomer shift is against a source in Pt, from the density at the nucleus by a straight line that is fitted to the measured shifts of 12 sites. It misses those by nearly a fifth of their range, so the shift isn't given as a value.", "The remaining notes are on the crystal's structure and ground state.", "Spin–orbit coupling takes the ground state's density of states at the Fermi level from 0.32 to 0.25 per eV per atom."]}, "run_times": {"this_property": ["r²SCAN single point with electric field gradients, 2 runs (4 atoms, 800 eV cutoff): 36 s (17×17×17 k-mesh) and 73 s (23×23×23 k-mesh) on 4 vCPUs (AMD EPYC).", "r²SCAN single point (4 atoms, 14×14×14 k-mesh): 15 s on 4 vCPUs (AMD EPYC).", "Together these used 8.3 vCPU-minutes."]}}